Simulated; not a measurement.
{"material": "amorphous SiO₂/largely crystalline HfO₂ with an oxide layer of 50% Ba and 50% Y, at 3.6×10¹⁴ cations/cm²", "family": "thinner and thicker dipole layers between amorphous silica and largely crystalline hafnia", "design": {"dopant": "Y", "codopant": "Ba", "share": 50, "cations": 4}, "added_cations_1e14_per_cm2": {"Ba": 1.81, "Y": 1.81}, "method": "Learned potentials made this structure. NEP89 quenched the two films, and PET-MAD relaxed them, and then, with every mass set to 25 u, melted the middle of the stack at 5000 K, held it at 3200 K for 4.5 ps, cooled it to 1400 K in 9 ps and then to 100 K, and relaxed it. r²SCAN at 500 eV (PAW, Γ point, dipole correction) then relaxed it for up to 12 steps, towards 0.12 eV/Å. Atoms tagged 0 stayed where the potentials put them, and those tagged 2 moved as one body. The undoped stacks' and crystalline oxides' values were calculated beforehand in the DFT code, with the same PAW files. A threshold shift is the vacuum step of a blank, which is the same stack with a layer of HfO₂, less this stack's. The blank's layer has as many cations as this one. What HSE06 adds to the blank is taken from a blank with eight. No cell was tested for whether bonds still join the silica to the hafnia.", "check_against_measurements": "At this dose the method failed its check. With La, Al and Y, mean shifts from the blank were 0.165 V off, where predicting no shift gives 0.166, though the three came out in the measured order. From the stack with no layer, which wasn't the check's zero, they were 0.05 V off. The measured values were interpolated or scaled from other doses, and the other elements and quantities are unchecked at this one. No measured shift was compared for Ba. Measured with Y alone, in other stacks: −0.14 V for 0.1 nm of its oxide, and −0.22 V for 0.7 nm (Zheng et al., IEEE Transactions on Electron Devices, 2022).", "limits": "There is no silicon channel, gate metal or fixed charge, and the layer was put at the interface by hand. The potentials have no explicit long-range electrostatics. PET-MAD's energies favour large dipoles more than r²SCAN's do, so it probably exaggerates differences between layers. The slab's free faces can set its gap. The melt's height is fixed by an assumed volume for each oxide, which the added thickness mostly repeats.", "note": "This is one small glass. Its step scatters from glass to glass by 0.6 to 1.2 V, depending on the layer, so only the mean of many is a prediction. A state's shares are as the DFT code divides it among the atoms, and another division would give other shares.", "zero_of_the_shifts": "The blank only adds HfO₂ to HfO₂, which should shift nothing, yet its vacuum step lies 0.21 ± 0.05 V from that of the stack with no layer, for an unknown cause. So the zero of these shifts is unsure by about that much, and those from the blank were mostly more negative than the measured ones.", "threshold_shift_of_all_cells_V": {"mean": -0.535, "standard_error": 0.074, "cells": 128, "mean_from_the_stack_with_no_layer": -0.322}, "r2SCAN": {"vacuum_step_hafnia_less_silica_eV": -1.094, "slab_gap_eV": 4.589, "highest_filled_state_shares": {"O": 0.95, "Si": 0.0, "Hf": 0.05, "Y": 0.0, "Ba": 0.0}, "lowest_empty_state_shares": {"O": 0.41, "Si": 0.0, "Hf": 0.58, "Y": 0.0, "Ba": 0.01}, "threshold_shift_V": -0.502, "largest_force_left_eV_per_angstrom": 0.088, "dopants": {"Ba": {"effective_coordination_number": 5.78, "oxygen_bond_angstrom": 2.753, "share_of_its_oxygens_on_Si": 0.64, "share_of_its_oxygens_on_Hf": 0.5}, "Y": {"effective_coordination_number": 5.38, "oxygen_bond_angstrom": 2.264, "share_of_its_oxygens_on_Si": 0.7, "share_of_its_oxygens_on_Hf": 0.5}}, "Si_O_Si_bridges": 43, "oxygens_on_one_Si": 10, "O_O_bonds": 0}, "structure_from_the_learned_potentials": {"cell_angstrom": [10.5, 10.5, 28.0], "elements": "O O Si O O O O O O Si Si O Si Si Si O O O Si O O O Si O O O Si Si O O Si O O O Si O Si O O Si O O O O O Si O Si O Si Si O O Si Si Si O O O O O Si O O O O Si Si O O O O Hf O O Hf Hf O O Hf O O O Hf O O O O O O O O O Hf O O O Hf Hf O O Hf O Hf O O Hf O Hf O Hf O O O Hf O Hf Hf O O O O O Hf Hf O Hf Hf Hf Hf O O O O O O Hf O O O O Hf O O Y Y O Ba O O Ba O O", "tags": "011110111000001011111011111000010110111000100010011000110110111011010101211221211111222112112222112221111222212121111222221121121111112211222222111111111", "positions_angstrom": [[4.499, 5.243, 8.141], [1.93, 3.142, 9.949], [6.475, 2.939, 13.657], [0.441, 7.792, 17.011], [4.654, 0.232, 13.246], [5.368, 9.921, 7.97], [7.745, 3.974, 13.542], [9.283, 0.071, 10.353], [10.024, 5.072, 13.512], [0.792, 3.009, 8.791], [7.914, 2.068, 6.517], [8.447, 5.785, 8.65], [2.76, 0.124, 5.776], [0.438, 2.083, 6.006], [7.88, 6.411, 10.068], [2.792, 8.955, 5.363], [1.803, 4.844, 12.233], [8.52, 7.922, 10.192], [1.162, 5.07, 13.759], [8.341, 5.582, 11.427], [0.665, 8.702, 10.112], [0.823, 3.657, 5.622], [6.044, 0.019, 13.993], [5.982, 1.149, 9.983], [1.592, 6.564, 14.193], [8.004, 2.25, 11.174], [1.536, 1.369, 12.247], [3.788, 9.513, 8.164], [1.086, 4.467, 8.072], [6.609, 2.054, 5.512], [2.963, 7.455, 6.194], [6.21, 6.261, 10.007], [4.731, 3.863, 5.886], [5.748, 2.866, 12.195], [5.165, 5.015, 9.644], [4.02, 1.155, 5.358], [2.627, 3.842, 11.25], [1.75, 0.359, 11.039], [7.878, 6.668, 13.8], [8.201, 5.135, 7.193], [9.337, 1.757, 5.764], [6.716, 5.608, 6.624], [10.452, 1.894, 12.034], [8.079, 3.522, 7.221], [2.84, 0.066, 7.396], [6.01, 0.874, 8.386], [6.16, 3.719, 9.751], [5.057, 2.26, 6.044], [9.622, 5.495, 6.423], [9.437, 1.639, 10.74], [6.457, 2.496, 10.774], [3.342, 8.028, 7.671], [1.396, 0.926, 5.316], [5.08, 5.308, 6.612], [2.083, 9.279, 10.77], [7.643, 8.074, 14.622], [7.493, 1.018, 7.707], [2.36, 8.544, 12.181], [5.567, 3.377, 14.902], [1.676, 6.366, 6.211], [3.938, 4.694, 10.711], [8.503, 5.357, 13.041], [9.929, 2.657, 9.586], [4.261, 6.503, 5.813], [3.345, 9.39, 9.734], [9.05, 8.726, 15.17], [0.707, 5.04, 6.56], [9.671, 8.998, 10.76], [0.707, 1.94, 7.588], [2.714, 2.511, 12.227], [5.08, 1.998, 7.657], [9.774, 8.929, 12.356], [9.069, 4.738, 21.145], [5.579, 10.29, 18.976], [9.18, 10.243, 19.005], [3.817, 2.151, 22.25], [7.317, 2.152, 22.252], [5.5, 10.35, 15.516], [5.566, 6.1, 22.625], [2.12, 8.943, 17.321], [2.023, 2.36, 18.63], [7.455, 10.01, 17.202], [3.859, 7.774, 16.933], [9.271, 9.035, 17.261], [0.313, 8.874, 20.869], [9.07, 3.295, 22.674], [3.817, 8.873, 20.866], [6.9, 9.168, 13.622], [5.55, 2.274, 18.426], [3.821, 6.152, 20.666], [9.038, 5.0, 19.07], [8.882, 7.44, 18.418], [7.311, 8.872, 20.867], [9.062, 9.986, 21.152], [7.315, 6.153, 20.666], [9.063, 0.852, 22.624], [2.081, 5.002, 18.843], [0.372, 6.381, 18.514], [5.565, 9.99, 21.155], [7.322, 3.623, 20.858], [2.066, 3.293, 22.668], [0.332, 1.164, 18.552], [3.877, 4.951, 16.925], [5.543, 3.665, 16.935], [2.153, 7.492, 18.804], [0.318, 6.154, 20.665], [5.57, 4.74, 21.143], [5.566, 0.855, 22.631], [0.314, 7.397, 22.255], [5.731, 7.518, 18.558], [3.816, 7.398, 22.255], [3.727, 10.325, 17.179], [9.061, 8.541, 22.679], [5.524, 4.968, 18.979], [9.041, 3.702, 17.501], [0.184, 5.004, 17.079], [7.239, 6.218, 18.59], [0.316, 2.15, 22.249], [2.065, 6.098, 22.621], [3.82, 3.622, 20.856], [2.065, 0.851, 22.622], [0.313, 0.903, 20.665], [3.59, 2.395, 16.646], [7.346, 1.078, 18.501], [7.312, 7.397, 22.256], [6.603, 7.801, 15.846], [1.974, 3.791, 17.009], [2.065, 9.985, 21.15], [5.528, 9.111, 17.208], [3.866, 6.332, 18.472], [2.371, 9.21, 15.255], [9.07, 2.279, 18.925], [7.293, 4.903, 17.038], [0.158, 2.514, 16.876], [3.823, 0.903, 20.668], [2.065, 8.541, 22.678], [3.752, 1.256, 18.548], [7.031, 1.373, 13.895], [7.313, 0.903, 20.668], [0.318, 3.623, 20.854], [5.562, 8.544, 22.684], [2.069, 4.737, 21.143], [9.066, 6.1, 22.623], [5.568, 3.297, 22.67], [3.379, 0.697, 15.006], [0.806, 8.565, 13.812], [1.474, 0.717, 13.727], [9.613, 1.464, 14.686], [1.995, 10.283, 19.006], [7.588, 2.368, 16.847], [4.037, 7.379, 14.178], [0.325, 10.357, 16.952], [1.622, 3.995, 14.894]]}, "structure_after_r2SCAN": {"cell_angstrom": [10.5, 10.5, 28.0], "elements": "O O Si O O O O O O Si Si O Si Si Si O O O Si O O O Si O O O Si Si O O Si O O O Si O Si O O Si O O O O O Si O Si O Si Si O O Si Si Si O O O O O Si O O O O Si Si O O O O Hf O O Hf Hf O O Hf O O O Hf O O O O O O O O O Hf O O O Hf Hf O O Hf O Hf O O Hf O Hf O Hf O O O Hf O Hf Hf O O O O O Hf Hf O Hf Hf Hf Hf O O O O O O Hf O O O O Hf O O Y Y O Ba O O Ba O O", "tags": "011110111000001011111011111000010110111000100010011000110110111011010101211221211111222112112222112221111222212121111222221121121111112211222222111111111", "positions_angstrom": [[4.499, 5.243, 8.141], [1.982, 3.078, 9.88], [6.502, 2.972, 13.468], [0.472, 7.898, 16.608], [4.66, 0.213, 12.875], [5.368, 9.921, 7.97], [7.8, 3.975, 13.407], [9.248, 0.121, 10.217], [10.068, 5.1, 13.379], [0.792, 3.009, 8.791], [7.914, 2.068, 6.517], [8.447, 5.785, 8.65], [2.76, 0.124, 5.776], [0.438, 2.083, 6.006], [7.875, 6.447, 10.024], [2.792, 8.955, 5.363], [1.786, 4.87, 12.019], [8.484, 7.967, 10.117], [1.212, 5.122, 13.556], [8.385, 5.568, 11.309], [0.625, 8.756, 9.938], [0.823, 3.657, 5.622], [6.046, 0.021, 13.628], [5.962, 1.159, 9.969], [1.649, 6.608, 13.975], [7.992, 2.284, 11.088], [1.505, 1.394, 12.109], [3.788, 9.513, 8.164], [1.086, 4.467, 8.072], [6.609, 2.054, 5.512], [2.963, 7.455, 6.194], [6.203, 6.286, 10.007], [4.731, 3.863, 5.886], [5.734, 2.979, 12.038], [5.199, 5.022, 9.606], [4.02, 1.155, 5.358], [2.664, 3.824, 11.158], [1.7, 0.41, 10.875], [7.932, 6.69, 13.606], [8.201, 5.135, 7.193], [9.337, 1.757, 5.764], [6.716, 5.608, 6.624], [10.435, 1.932, 11.914], [8.079, 3.522, 7.221], [2.84, 0.066, 7.396], [6.01, 0.874, 8.386], [6.217, 3.746, 9.612], [5.057, 2.26, 6.044], [9.622, 5.495, 6.423], [9.411, 1.673, 10.642], [6.464, 2.54, 10.661], [3.342, 8.028, 7.671], [1.396, 0.926, 5.316], [5.08, 5.308, 6.612], [2.017, 9.321, 10.649], [7.67, 8.127, 14.337], [7.493, 1.018, 7.707], [2.279, 8.576, 12.042], [5.557, 3.414, 14.661], [1.676, 6.366, 6.211], [3.988, 4.669, 10.662], [8.553, 5.354, 12.908], [9.9, 2.734, 9.532], [4.261, 6.503, 5.813], [3.355, 9.395, 9.72], [9.059, 8.826, 14.854], [0.707, 5.04, 6.56], [9.648, 9.052, 10.624], [0.707, 1.94, 7.588], [2.715, 2.511, 12.162], [5.08, 1.998, 7.657], [9.792, 9.002, 12.208], [9.107, 4.836, 20.753], [5.622, 10.385, 18.598], [9.215, 10.346, 18.63], [3.855, 2.25, 21.858], [7.355, 2.251, 21.86], [5.496, 10.332, 15.139], [5.604, 6.199, 22.233], [2.171, 9.029, 16.965], [2.051, 2.45, 18.298], [7.495, 10.134, 16.817], [3.908, 7.863, 16.586], [9.296, 9.138, 16.933], [0.351, 8.973, 20.477], [9.108, 3.394, 22.282], [3.855, 8.972, 20.474], [6.91, 9.163, 13.288], [5.596, 2.364, 18.102], [3.859, 6.251, 20.275], [9.077, 5.105, 18.675], [8.929, 7.541, 18.066], [7.349, 8.971, 20.475], [9.1, 10.085, 20.76], [7.353, 6.252, 20.275], [9.1, 0.951, 22.232], [2.107, 5.1, 18.48], [0.4, 6.475, 18.121], [5.603, 10.089, 20.763], [7.36, 3.722, 20.466], [2.104, 3.392, 22.276], [0.368, 1.268, 18.175], [3.902, 5.04, 16.586], [5.576, 3.784, 16.663], [2.175, 7.579, 18.426], [0.355, 6.253, 20.273], [5.608, 4.839, 20.751], [5.604, 0.954, 22.239], [0.352, 7.496, 21.863], [5.762, 7.61, 18.229], [3.854, 7.497, 21.863], [3.766, 10.414, 16.819], [9.099, 8.64, 22.287], [5.577, 5.056, 18.585], [9.084, 3.802, 17.121], [0.227, 5.106, 16.696], [7.282, 6.329, 18.198], [0.353, 2.249, 21.857], [2.103, 6.197, 22.229], [3.857, 3.721, 20.465], [2.103, 0.95, 22.23], [0.351, 1.002, 20.274], [3.632, 2.471, 16.341], [7.382, 1.188, 18.126], [7.35, 7.496, 21.864], [6.678, 7.862, 15.592], [2.029, 3.87, 16.687], [2.103, 10.084, 20.758], [5.558, 9.19, 16.872], [3.898, 6.432, 18.099], [2.457, 9.275, 14.931], [9.103, 2.389, 18.554], [7.334, 5.002, 16.662], [0.195, 2.606, 16.527], [3.861, 1.002, 20.276], [2.103, 8.64, 22.286], [3.783, 1.345, 18.181], [7.011, 1.386, 13.618], [7.351, 1.002, 20.276], [0.355, 3.722, 20.463], [5.6, 8.643, 22.292], [2.107, 4.836, 20.751], [9.104, 6.199, 22.231], [5.606, 3.396, 22.278], [3.418, 0.786, 14.668], [0.763, 8.582, 13.722], [1.441, 0.717, 13.562], [9.563, 1.422, 14.464], [2.028, 10.378, 18.624], [7.627, 2.456, 16.48], [4.07, 7.573, 13.728], [0.346, 10.449, 16.573], [1.72, 4.021, 14.62]]}, "run_times": ["melt and quench of 2 cells with the learned potential PET-MAD, 64 runs (153 atoms): 1,870 to 5,090 s each on 4 vCPUs (AMD EPYC, Intel Xeon).", "r²SCAN relaxation, 128 runs (153 atoms): 103 to 1,250 s each on 16 vCPUs (AMD EPYC, Intel Xeon).", "HSE06 single point, 4 runs (153 atoms): 381 to 768 s each on 16 vCPUs (AMD EPYC, Intel Xeon)."]}